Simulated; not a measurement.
{"film": "amorphous Ga–Zn oxide (Ga:Zn = 1:1)", "defect": "one H in an oxygen vacancy", "method": "Plane-wave PAW DFT in VASP 6.6.1, with the potentials In_d, Ga_d_GW, Zn, O and H, at 450 eV, in a periodic amorphous cell of about 72 metal atoms, made self-consistent at the one k-point (¼, ¼, ¼). Each run begins with a rough one in PBEsol, which in a charged cell gives a BRMIX warning, as it starts from neutral atoms. Every run is a single point at a structure that r²SCAN relaxed in our DFT code, in a cell that a learned potential had quenched. A defect's structure is a minimum from a search about one site. It needn't be the lowest there, nor its charge the stable one. The cell has one defect for about 100 O, and a uniform background cancels any charge. Its O are matched to the perfect film's by the least movement, which also names any vacant site, and a distance from the defect is from the nearest of that site and its H. r²SCAN and LAK are meta-GGAs, and HSE06 is a screened hybrid. A hyperfine coupling, as ESR or ENDOR sees it, is between the cell's one unpaired electron and a nucleus, with the atoms at rest, scalar relativity and no spin–orbit coupling. It has an isotropic (Fermi contact) part and a dipolar one, and its principal values include both. The core's polarisation is included for O, and left out for the metals. The nuclear g-factors are 5.586 for ¹H, −0.758 for ¹⁷O, 1.231 for ¹¹⁵In, 1.344 for ⁶⁹Ga and 0.350 for ⁶⁷Zn, from PySCF's table. An atom's spin is that within its own sphere, so the atoms' spins add up to less than one, and H's small sphere holds only about 37% of a neutral H atom's. The spread is the share of the atoms over which the spin lies, by the participation ratio of their spins' sizes. The pattern's standard deviation is that in field of all the ESR lines together, resolved splittings included, from the couplings of all the cell's In, Ga and H, taken as those isotopes, over all directions, at a g of 2 and in a much greater field. It isn't one line's width, and where one nucleus gives most of it, ESR may see separate lines. In, Ga and Zn count as bonded to O within 2.65, 2.35 and 2.5 Å, and to H within 2.45, 2.2 and 2.25, and H to O within 1.3.", "film's_making": "The film is modelled by 8 cubic, periodic and stoichiometric cells of 162 atoms, with no surface and no hydrogen of their own. A learned potential cooled each from a melt, at 10 K/ps from 1,900 to 700 K, at no pressure. r²SCAN relaxed the cells to zero pressure, though a cube keeps a shear stress of about 1 GPa, and aged them: it put a vacancy (neutral, and +2) or a proton at each O, or a hydride beside each metal atom, relaxed, undid that and relaxed again, and kept any form that was over 0.04 eV lower with no O–O or metal–metal bond. A wider search can still find lower ones. A sputtered or ALD film isn't made so, and its structure may differ.", "known_errors": "Such a form is almost never the stable one, and many sites have none. Of about 2,100, 99% lay over the mean of the two neighbouring charges in HSE06, and a neutral H atom by 1.7 to 3.2 eV. In eight small radicals in r²SCAN, each element's largest principal values were on average within 3% of those of PySCF with all electrons. In another, whose spin lies in a p orbital of O, r²SCAN's isotropic part there was 50% too large, and HSE06's 4%. At a Zn with spin in its d shell, the core's term that is left out can exceed the isotropic coupling. In six defects' cells in r²SCAN, four k-points moved the largest isotropic coupling by at most 3%, though in three the gap closed, so a larger cell, which wasn't tried, might not hold the electron so. LAK's and HSE06's values are at r²SCAN's structure, and would differ at their own. No second code has repeated a film.", "lab_check": "Against the largest principal values at ten nuclei, of interstitial Zn in ZnSe, H in CaF₂, muonium in MgO and the radicals ZnH, GaO and InO, HSE06's median miss was 5%, with eight within 30%, which passes our bars of 15% and three quarters. r²SCAN's was 5%, and LAK's 6%. But the only Ga and In among them, in GaO and InO, were 46 and 68% too small in HSE06, 30 and 44% in r²SCAN, and 10 and 12% in LAK. We found no measured coupling of a vacancy, or in a film.", "series": "Hyperfine couplings: single H atoms in oxygen vacancies in amorphous Ga–Zn oxide (Ga:Zn = 1:1)", "cell": {"name": "cell 1, site 138", "atoms_with_no_defect": "Ga36 Zn36 O90", "side_Å": 12.61, "film's_density_g/cm³": 5.17}, "charge": "0", "hydrogen_is": "H on metal", "metals_about_the_vacant_site_in_the_perfect_film": "Ga2Zn2", "about_this_form": ["A wider search in r²SCAN has since found a lower form at this site and charge."], "electrons": "one more than O²⁻, OH⁻, H⁻ and H₂ need", "spin's_spread": {"r²SCAN": 0.042, "LAK": 0.042, "HSE06": 0.038}, "atom_with_the_most_spin_in_its_sphere": {"r²SCAN": "Zn 65", "LAK": "Zn 65", "HSE06": "Zn 65"}, "nuclei,_which_are_any_H_and_the_atoms_with_the_most_spin_or_contact_density": [{"nucleus": "¹H of atom 161", "neighbours_(and_how_many_O_each_metal_has)": "Ga at 1.70 Å (3 O), Zn at 1.70 Å (3 O); nearest O at 2.61 and 2.76 Å", "spin_in_s,_p_and_d": {"r²SCAN": "0.007 0.000 0.000", "LAK": "0.007 0.000 0.000", "HSE06": "0.006 0.000 0.000"}, "isotropic_coupling_MHz": {"HSE06": 24.8}, "principal_values_MHz": {"HSE06": [22.0, 22.3, 30.2]}}, {"nucleus": "⁶⁷Zn of atom 65", "neighbours": "O at 1.91 and 1.92 Å; nearest metal Ga at 2.66 Å", "from_the_defect_Å": 2.25, "in_the_perfect_film": "O at 1.94, 1.94, 1.98 and 2.21 Å; nearest metal Ga at 2.79 Å", "moved_from_there_Å": 0.08, "spin_in_s,_p_and_d": {"r²SCAN": "0.093 0.073 0.007", "LAK": "0.098 0.077 0.004", "HSE06": "0.099 0.074 0.007"}, "isotropic_coupling_MHz": {"HSE06": 436}, "principal_values_MHz": {"HSE06": [422, 426, 460]}}, {"nucleus": "¹⁷O of atom 136", "neighbours_(and_how_many_O_each_metal_has)": "Ga at 1.75 Å (3 O), Ga at 1.78 Å (4 O)", "from_the_defect_Å": 3.68, "in_the_perfect_film": "Ga at 1.84 Å (4 O), Ga at 1.85 Å (4 O), Zn at 1.98 Å (4 O)", "moved_from_there_Å": 1.44, "spin_in_s,_p_and_d": {"r²SCAN": "0.003 0.138 0.000", "LAK": "0.004 0.138 0.000", "HSE06": "0.003 0.132 0.000"}, "isotropic_coupling_MHz": {"HSE06": -15.4}, "principal_values_MHz": {"HSE06": [10.3, 11.0, -67.4]}}, {"nucleus": "⁶⁹Ga of atom 13", "neighbours": "O at 1.75, 1.83 and 1.83 Å; nearest metal Zn at 2.66 Å", "from_the_defect_Å": 2.08, "in_the_perfect_film": "O at 1.81, 1.81, 1.84 and 1.96 Å; nearest metal Zn at 2.79 Å", "moved_from_there_Å": 0.36, "spin_in_s,_p_and_d": {"r²SCAN": "0.022 0.067 0.021", "LAK": "0.022 0.066 0.020", "HSE06": "0.026 0.074 0.021"}, "isotropic_coupling_MHz": {"HSE06": 438}, "principal_values_MHz": {"HSE06": [382, 383, 551]}}, {"nucleus": "¹⁷O of atom 99", "neighbours_(and_how_many_O_each_metal_has)": "Zn at 1.91 Å (2 O), Zn at 2.00 Å (4 O), Zn at 2.03 Å (5 O), Zn at 2.05 Å (4 O)", "from_the_defect_Å": 3.24, "in_the_perfect_film": "Zn at 1.94 Å (4 O), Zn at 1.98 Å (4 O), Zn at 1.99 Å (5 O), Zn at 2.04 Å (4 O)", "moved_from_there_Å": 0.08, "spin_in_s,_p_and_d": {"r²SCAN": "0.004 0.060 0.000", "LAK": "0.004 0.064 0.000", "HSE06": "0.004 0.055 0.000"}, "isotropic_coupling_MHz": {"HSE06": -35.6}, "principal_values_MHz": {"HSE06": [-24.1, -24.5, -58.0]}}, {"nucleus": "⁶⁹Ga of atom 23", "neighbours": "O at 1.79, 1.84 and 1.89 Å; H at 1.70 Å; nearest metal Zn at 2.90 Å", "from_the_defect_Å": 1.7, "in_the_perfect_film": "O at 1.81, 1.83, 1.87 and 1.92 Å; nearest metal Zn at 3.03 Å", "moved_from_there_Å": 0.27, "spin_in_s,_p_and_d": {"r²SCAN": "0.002 0.004 0.001", "LAK": "0.002 0.004 0.001", "HSE06": "0.002 0.003 0.001"}, "isotropic_coupling_MHz": {"HSE06": 28.0}, "principal_values_MHz": {"HSE06": [25.2, 25.7, 33.2]}}, {"nucleus": "⁶⁹Ga of atom 0", "neighbours": "O at 1.78, 1.83, 1.84 and 1.87 Å; nearest metal Ga at 3.00 Å", "from_the_defect_Å": 4.94, "in_the_perfect_film": "O at 1.84, 1.85, 1.85 and 1.87 Å; nearest metal Ga at 3.14 Å", "moved_from_there_Å": 0.33, "spin_in_s,_p_and_d": {"r²SCAN": "-0.002 -0.003 0.001", "LAK": "-0.002 -0.003 0.000", "HSE06": "-0.002 -0.003 0.000"}, "isotropic_coupling_MHz": {"HSE06": -30.9}, "principal_values_MHz": {"HSE06": [-30.1, -30.9, -31.8]}}], "ESR_pattern's_standard_deviation_mT": {"whole": {"r²SCAN": 15.9, "LAK": 15.6, "HSE06": 17.9}, "without_the_nucleus_that_adds_most": {"r²SCAN": 2.1, "LAK": 2.2, "HSE06": 2.0}}, "run_times": ["r²SCAN single point with spin, and hyperfine couplings, in VASP (162 atoms): 866 s on 16 vCPUs (Intel Xeon).", "LAK single point with spin, and hyperfine couplings, in VASP (162 atoms): 1,619 s on 16 vCPUs (Intel Xeon).", "HSE06 single point with spin, and hyperfine couplings, in VASP (162 atoms): 2,888 s on 32 vCPUs (Intel Xeon)."]}